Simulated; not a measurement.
{"formula": "CuCoF7", "space_group": "Imma", "property": "relaxed structure and formation energy", "method": {"name": "r²SCAN+U (U = 2.3 eV on Co)", "program": "dft", "known_error": "On oxides and halides with a U in our tests, it missed measured formation enthalpies by 0.03 eV per atom and volumes by 1% on average. Its competing phases and elements may have used one too. Put on one zero, their energies agreed within 0.13 meV per atom in nine of ten, but about one magnetic run in fifty ended in another state."}, "notes": ["A learned potential took the relaxation's first steps, and DFT finished it. No distortion of lower symmetry was looked for, except any that an order of spins or orbitals brings, so the crystal may be unstable against one.", "The hull is built from a list of measured and predicted phases of these elements, in the same method. Most of those were relaxed by a learned potential and then loosely by DFT, which in a few left the potential's cell as it was.", "The energies of the metals with a U, and of O₂, F₂ and Cl₂, each have a shift that is fitted to measured formation enthalpies.", "In our tests on fluorides of Cr and Co, the method favoured the metal's higher valence by about 0.2 eV per metal atom, which bears on the energy above the hull.", "A label such as F1 counts that element's sites, in the structure's order.", "The formation energy is relative to fcc Cu, Co's fitted energy and F₂'s fitted energy.", "Our list of phases has no other structure of this formula, so none was compared.", "r²SCAN+U can choose the wrong magnetic order, or give one to a crystal that really has none."], "caution": "Some of these results are doubtful; see the notes after them.", "values": {"formation_energy_eV_per_atom": -1.672, "energy_above_hull_meV_per_atom": 21, "band_gap_eV": 0.98, "gap_is_direct": false, "least_direct_gap_eV": 1.19, "density_g_per_cm3": 3.67, "volume_Å3_per_atom": 12.85, "magnetic_order": "antiferromagnetic", "kind_of_order_is_decided_in_this_method": true, "net_moment_μB_per_formula_unit": 0.0, "dimensions_of_bonding": 3, "is_polar": false, "nearest_neighbours_Å": {"Co–F": 1.68, "Cu–F": 1.88}, "neighbours": {"Cu": "6 F at 1.88 Å [CuF₆ octahedron]", "Co": "6 F (2 at 1.68 and 4 at 1.92 Å, the nearest two 180° apart) [CoF₆ octahedron, uneven bonds]", "F1": "2 Cu at 1.88 Å (141° apart)", "F2": "1 Co at 1.68 Å", "F3": "1 Cu at 1.88 Å and 1 Co at 1.92 Å (Cu–F–Co 136°)"}, "shortest_distances_of_other_pairs_Å": {"Cu–Co": 3.53, "Cu–Cu": 3.55}, "lowest_mixture_of_other_formulas": [{"formula": "CoF3", "space_group": "C2/c", "share_of_atoms": 0.444, "formation_energy_eV_per_atom": -2.131}, {"formula": "CuF3", "space_group": "R-3c", "share_of_atoms": 0.444, "formation_energy_eV_per_atom": -1.678, "structure_is_from": "our own calculations"}, {"formula": "F2", "share_of_atoms": 0.111}], "energy_above_that_mixture_meV_per_atom": 21}, "structure": {"cell": {"a": 7.092, "b": 10.502, "c": 6.212}, "sites": [["Cu", "4c", 0.25, 0.25, 0.25], ["Co", "4a", 0, 0, 0], ["F", "4e", 0, 0.25, 0.3501], ["F", "8h", 0, 0.0356, 0.7363], ["F", "16j", 0.1943, 0.1245, 0.0434]], "relaxed_in": "r²SCAN+U (U = 2.3 eV on Co)", "before_relaxation": {"source": "a guess, made by putting other elements into another crystal's structure, and relaxing or resizing it with learned potentials", "space_group": "Imma", "cell": {"a": 6.951, "b": 10.252, "c": 6.268}, "sites": [["Cu", "4c", 0.25, 0.25, 0.25], ["Co", "4a", 0, 0, 0], ["F", "4e", 0, 0.25, 0.3599], ["F", "8h", 0, 0.0339, 0.7317], ["F", "16j", 0.1891, 0.1213, 0.0374]]}}, "notes_on_the_results": {"notes": ["Through its 6 F, Cu shares corners with 2 Cu (Cu–F–Cu 141°) and 4 Co. Through its 6 F, Co shares corners with 4 Cu.", "The relaxed crystal is itself among the listed phases, one built by analogy with a form of CuAsF₇.", "In its magnetic order, a distortion strains the crystal by up to 0.7% and shifts atoms by up to 0.02 Å, which is averaged out in the structure that is given.", "Occupations of the d shells' natural orbitals, out of 1 for each spin, with U = 2.3 eV on Co: Co, majority 1.00, 0.99 × 2, 0.98, 0.62 and minority 0.99, 0.43, 0.25 × 2, 0.21.", "The electrons with a U may settle in several states, and this is the lowest that a search found in this cell.", "The band gap is indirect, from the zone-boundary point k = (0.5, 0, 0.5) to the zone-boundary point k = (0.5, 0.5, 0). The least direct gap lies at a point near k = (0.32, 0.45, 0). Here k is in the reciprocal axes of the conventional cell.", "The crystal has moments on Cu, which has no U, and in our tests on such compounds the gap in r²SCAN+U was typically a third of HSE06's."]}, "run_times": {"relaxation_and_ground_state": ["The learned potential PET-OMat, first guess at the structure, which DFT may not use (18 atoms): 11 s on 4 vCPUs (AMD EPYC).", "r²SCAN+U single point, 9 runs (18 atoms, spin-polarised): from 15 s (48 k-points) to 34 s (96 k-points, light settings) on 4 vCPUs, summing to 3.3 min.", "r²SCAN+U single point, 17 runs (spin-polarised): from 9 s (18 atoms, 72 k-points, light settings) to 49 s (18 atoms, 192 k-points) on 16 vCPUs (AMD EPYC), summing to 6.3 min.", "r²SCAN+U search for the lowest filling of the orbitals, 2 runs (18 atoms, 16 k-points, spin-polarised, light settings): 31 s to 1.7 min each on 4 vCPUs.", "r²SCAN+U relaxation, 8 runs: from 13 s (18 atoms, 192 k-points, 4 steps) to 65 s (36 atoms, 50 k-points, spin-polarised, 7 steps) on 16 vCPUs (AMD EPYC), summing to 4.3 min.", "r²SCAN+U single point (18 atoms, 72 k-points, light settings): 24 s on 4 vCPUs (AMD EPYC).", "r²SCAN+U single point with band energies, 3 runs (18 atoms, 192 k-points, spin-polarised): from 44 s (bands at 34 k-points) to 59 s (bands at 103 k-points) on 16 vCPUs (AMD EPYC), summing to 2.6 min.", "Together these used 3.9 vCPU-hours."]}}